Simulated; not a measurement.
{"material": "amorphous SiO₂/largely crystalline HfO₂ with an oxide layer of 75% Ce and 25% Dy", "family": "dipole layers between amorphous silica and largely crystalline hafnia", "design": {"dopant": "Ce", "codopant": "Dy", "share": 25}, "added_cations_1e14_per_cm2": {"Ce": 5.44, "Dy": 1.81}, "method": "Learned potentials made this structure. NEP89 quenched the two films, and PET-MAD relaxed them, and then, with every mass set to 25 u, melted the middle of the stack at 5000 K, held it at 3200 K for 4.5 ps, cooled it to 1400 K in 9 ps and then to 100 K, and relaxed it. r²SCAN in our DFT code at 500 eV (PAW, Γ point, dipole correction) then relaxed it for up to 12 steps, towards 0.12 eV/Å. Atoms tagged 0 stayed where the potentials put them, and those tagged 2 moved as one body. The undoped stacks' and crystalline oxides' values were calculated beforehand in our DFT code, with the same PAW files. A threshold shift is the vacuum step of a blank, which is the same stack with a layer of HfO₂, less this stack's. The learned potential is poor for open 4f shells, so it melted Y in place of Dy, and only the DFT relaxation tells the two apart. There Dy is trivalent, with its 4f electrons held in the core, so their levels are left out of the gap.", "check_against_measurements": "This method missed its check: for six elements, differences between mean shifts were 0.32 V off, where 0.25 was allowed and predicting no change gives 0.44. That supports a large change's direction, and not its size. The other quantities are unchecked. No measured shift was compared for Ce. Measured with Dy alone, in other stacks: about −0.25 V from a 1 nm cap, of which an unknown share reached the interface (Van Elshocht et al., Journal of Vacuum Science and Technology B 27, 209, 2009).", "limits": "There is no silicon channel, gate metal or fixed charge, and the layer was put at the interface by hand. The potentials have no explicit long-range electrostatics. PET-MAD's energies favour large dipoles more than r²SCAN's do, so it probably exaggerates differences between layers. The slab's free faces can set its gap. The melt's height is fixed by an assumed volume for each oxide, which the added thickness mostly repeats.", "note": "This is one small glass. Its step scatters from glass to glass by 0.6 to 1.2 V, depending on the layer, so only the mean of many is a prediction. A state's shares are as our DFT code divides it among the atoms, and another division would give other shares.", "caution": "Some of these results are doubtful; see the notes after them.", "zero_of_the_shifts": "The blank only adds HfO₂ to HfO₂, which should shift nothing, yet its vacuum step lies 0.26 ± 0.05 V from that of the stack with no layer, for an unknown cause. So the zero of these shifts is unsure by about that much, and those from the blank were mostly more negative than the measured ones.", "threshold_shift_of_all_cells_V": {"mean": -0.391, "standard_error": 0.057, "cells": 126, "mean_from_the_stack_with_no_layer": -0.13}, "r2SCAN": {"vacuum_step_hafnia_less_silica_eV": -1.639, "slab_gap_eV": 1.862, "highest_filled_state_shares": {"Si": 0.0, "O": 0.92, "Hf": 0.03, "Ce": 0.04, "Dy": 0.0}, "lowest_empty_state_shares": {"Si": 0.0, "O": 0.07, "Hf": 0.01, "Ce": 0.93, "Dy": 0.0}, "threshold_shift_V": 0.247, "largest_force_left_eV_per_angstrom": 0.053, "dopants": {"Ce": {"effective_coordination_number": 5.18, "oxygen_bond_angstrom": 2.225, "share_of_its_oxygens_on_Si": 0.3, "share_of_its_oxygens_on_Hf": 0.63}, "Dy": {"effective_coordination_number": 5.56, "oxygen_bond_angstrom": 2.288, "share_of_its_oxygens_on_Si": 0.17, "share_of_its_oxygens_on_Hf": 0.67}}, "Si_O_Si_bridges": 43, "oxygens_on_one_Si": 10, "O_O_bonds": 0}, "structure_from_the_learned_potentials": {"cell_angstrom": [10.5, 10.5, 29.0], "elements": "Si O O O O O O O O O Si Si O Si O O O O O Si O O Si Si Si O O Si O O O O O Si Si Si Si O O O Si O Si O O Si O Si O O O O O O O Si Si O O Si O Si Si O O Si O O O O O Si Hf Hf O Hf Hf O O O Hf O Hf O O O O O O O O O O O Hf Hf O O O O O O O O O O O Hf O O O Hf O Hf Hf O Hf O O Hf O Hf Hf O O Hf O O Hf O O Hf Hf O Hf O O O Hf O Hf O O Hf Ce Dy O O O O Ce O O O Ce O O O O O Ce O O O Ce Ce Dy", "tags": "01001000000011111010000110011010001111010101011010101011001001100001111011121212221222222221112211222112122112121211121212221112211121211112122111111111111111111111111", "positions_angstrom": [[1.001, 0.464, 6.003], [0.48, 9.014, 9.775], [0.733, 9.462, 5.376], [10.414, 1.648, 5.661], [2.716, 7.892, 10.263], [9.079, 9.995, 8.34], [3.467, 5.588, 7.215], [7.79, 6.24, 5.015], [2.524, 7.428, 5.39], [0.857, 7.606, 7.328], [3.625, 1.691, 6.466], [9.263, 5.832, 5.597], [7.708, 1.372, 12.387], [3.637, 9.023, 10.97], [7.359, 0.929, 15.045], [7.599, 3.984, 11.898], [6.758, 6.465, 11.441], [1.061, 4.887, 7.564], [0.926, 1.118, 12.711], [0.24, 6.236, 7.957], [2.949, 3.075, 6.953], [9.174, 3.035, 7.694], [0.988, 7.881, 5.725], [7.926, 5.331, 11.044], [3.511, 3.074, 10.447], [4.939, 6.402, 5.066], [7.831, 2.153, 5.636], [0.659, 1.813, 11.292], [0.487, 6.434, 9.539], [4.55, 7.909, 7.147], [4.656, 2.049, 9.83], [6.599, 3.22, 7.694], [0.977, 0.293, 7.608], [2.572, 4.368, 7.827], [8.276, 2.569, 11.468], [0.085, 10.316, 8.906], [1.027, 6.736, 13.442], [7.314, 8.869, 10.191], [10.41, 6.859, 5.005], [2.997, 9.637, 12.31], [3.802, 6.824, 6.182], [7.885, 2.304, 9.897], [9.294, 2.764, 6.071], [7.944, 4.836, 9.459], [5.089, 1.95, 5.799], [6.186, 7.75, 10.667], [3.062, 4.166, 9.329], [7.906, 3.385, 8.671], [2.1, 2.376, 10.822], [3.947, 0.714, 7.7], [5.678, 8.358, 15.552], [9.305, 6.053, 7.222], [0.117, 0.97, 10.01], [6.349, 5.993, 7.176], [9.887, 2.809, 11.55], [6.922, 0.506, 13.528], [7.565, 9.588, 8.67], [6.233, 4.165, 5.24], [1.877, 5.387, 13.376], [6.339, 5.727, 5.57], [6.504, 0.295, 8.445], [4.932, 0.674, 8.974], [1.107, 7.668, 10.399], [2.498, 0.951, 5.555], [7.126, 8.416, 7.651], [6.422, 2.822, 6.107], [9.533, 4.225, 5.345], [9.159, 6.192, 11.529], [5.48, 7.128, 9.384], [4.098, 3.867, 11.713], [4.318, 9.986, 9.874], [5.906, 7.376, 7.882], [0.142, 0.016, 18.022], [5.72, 6.292, 15.308], [1.583, 9.005, 18.046], [8.875, 6.992, 23.566], [3.733, 5.132, 18.372], [1.872, 8.246, 21.982], [3.61, 9.036, 20.184], [1.875, 0.272, 22.177], [3.624, 9.658, 22.466], [5.374, 8.246, 21.984], [8.79, 2.835, 19.857], [0.127, 5.842, 23.99], [3.624, 3.035, 23.937], [8.874, 5.52, 22.18], [0.124, 8.282, 23.939], [5.373, 2.996, 21.981], [7.12, 3.034, 23.936], [7.124, 8.284, 23.942], [3.626, 0.595, 23.99], [1.752, 7.886, 14.359], [8.627, 8.438, 15.748], [0.052, 0.229, 16.084], [3.625, 4.407, 22.466], [0.124, 9.657, 22.468], [3.686, 4.104, 20.264], [5.002, 8.325, 11.603], [0.125, 3.034, 23.935], [7.123, 0.595, 23.995], [1.875, 2.997, 21.981], [7.164, 9.409, 20.415], [0.133, 4.091, 20.333], [3.625, 5.844, 23.993], [5.557, 4.414, 14.491], [8.874, 8.246, 21.984], [5.376, 0.271, 22.176], [8.919, 6.602, 16.006], [0.155, 9.476, 20.267], [5.373, 5.521, 22.177], [7.277, 6.958, 20.106], [7.124, 9.657, 22.47], [7.515, 6.495, 14.338], [1.876, 6.992, 23.564], [5.494, 2.723, 19.833], [6.919, 9.411, 13.245], [3.722, 4.663, 13.465], [8.873, 0.27, 22.181], [5.568, 9.174, 18.166], [5.375, 1.742, 23.564], [0.361, 6.194, 16.74], [8.874, 1.742, 23.566], [5.374, 6.992, 23.566], [7.123, 5.845, 23.99], [7.078, 4.19, 20.357], [1.718, 8.133, 19.906], [10.231, 1.61, 19.243], [0.125, 0.595, 23.991], [1.876, 1.744, 23.564], [0.052, 6.917, 20.04], [3.127, 9.581, 15.725], [0.14, 5.458, 18.651], [7.123, 4.408, 22.466], [3.979, 1.444, 19.606], [0.125, 4.408, 22.465], [5.422, 3.89, 18.168], [8.838, 6.781, 18.197], [5.159, 6.409, 19.015], [8.85, 8.258, 19.789], [1.877, 5.522, 22.174], [7.132, 5.502, 18.725], [3.62, 8.285, 23.936], [8.874, 2.996, 21.982], [5.59, 8.203, 19.897], [4.422, 9.012, 13.972], [2.193, 7.42, 16.48], [0.822, 7.445, 11.972], [5.299, 0.844, 13.617], [8.89, 4.249, 18.419], [3.427, 3.031, 14.617], [5.269, 2.405, 15.297], [2.292, 6.582, 18.754], [1.951, 1.127, 18.015], [10.081, 6.534, 14.168], [3.741, 10.413, 17.909], [4.369, 6.676, 13.809], [1.837, 4.13, 18.222], [8.833, 9.605, 18.236], [5.264, 0.99, 16.869], [7.178, 1.752, 19.468], [8.563, 7.806, 12.991], [9.84, 9.417, 13.276], [3.902, 5.964, 16.511], [7.094, 5.739, 16.717], [0.961, 10.214, 14.236], [1.886, 2.571, 19.682], [7.186, 9.823, 16.648]]}, "structure_after_r2SCAN": {"cell_angstrom": [10.5, 10.5, 29.0], "elements": "Si O O O O O O O O O Si Si O Si O O O O O Si O O Si Si Si O O Si O O O O O Si Si Si Si O O O Si O Si O O Si O Si O O O O O O O Si Si O O Si O Si Si O O Si O O O O O Si Hf Hf O Hf Hf O O O Hf O Hf O O O O O O O O O O O Hf Hf O O O O O O O O O O O Hf O O O Hf O Hf Hf O Hf O O Hf O Hf Hf O O Hf O O Hf O O Hf Hf O Hf O O O Hf O Hf O O Hf Ce Dy O O O O Ce O O O Ce O O O O O Ce O O O Ce Ce Dy", "tags": "01001000000011111010000110011010001111010101011010101011001001100001111011121212221222222221112211222112122112121211121212221112211121211112122111111111111111111111111", "positions_angstrom": [[1.001, 0.464, 6.003], [0.486, 8.987, 9.791], [0.733, 9.462, 5.376], [10.414, 1.648, 5.661], [2.815, 7.992, 10.256], [9.079, 9.995, 8.34], [3.467, 5.588, 7.215], [7.79, 6.24, 5.015], [2.524, 7.428, 5.39], [0.857, 7.606, 7.328], [3.625, 1.691, 6.466], [9.263, 5.832, 5.597], [8.024, 1.289, 12.306], [3.757, 9.063, 11.027], [7.866, 0.731, 14.926], [7.739, 3.937, 11.889], [6.916, 6.459, 11.458], [1.061, 4.887, 7.564], [1.011, 1.103, 12.675], [0.24, 6.236, 7.957], [2.949, 3.075, 6.953], [9.174, 3.035, 7.694], [0.988, 7.881, 5.725], [8.024, 5.287, 11.026], [3.621, 3.103, 10.409], [4.939, 6.402, 5.066], [7.831, 2.153, 5.636], [0.795, 1.815, 11.257], [0.595, 6.438, 9.523], [4.55, 7.909, 7.147], [4.746, 2.106, 9.749], [6.599, 3.22, 7.694], [0.977, 0.293, 7.608], [2.572, 4.368, 7.827], [8.459, 2.555, 11.412], [0.096, 10.297, 8.905], [1.429, 6.655, 13.4], [7.381, 8.866, 10.175], [10.41, 6.859, 5.005], [3.205, 9.643, 12.419], [3.802, 6.824, 6.182], [7.963, 2.291, 9.878], [9.294, 2.764, 6.071], [7.939, 4.832, 9.445], [5.089, 1.95, 5.799], [6.308, 7.724, 10.671], [3.066, 4.187, 9.335], [7.906, 3.385, 8.671], [2.264, 2.34, 10.842], [3.947, 0.714, 7.7], [6.287, 8.231, 15.491], [9.305, 6.053, 7.222], [0.222, 0.952, 10.004], [6.349, 5.993, 7.176], [10.057, 2.864, 11.462], [7.328, 0.356, 13.438], [7.565, 9.588, 8.67], [6.233, 4.165, 5.24], [2.357, 5.362, 13.315], [6.339, 5.727, 5.57], [6.504, 0.295, 8.445], [4.957, 0.697, 8.956], [1.224, 7.67, 10.369], [2.498, 0.951, 5.555], [7.126, 8.416, 7.651], [6.422, 2.822, 6.107], [9.533, 4.225, 5.345], [9.327, 6.088, 11.424], [5.56, 7.108, 9.405], [4.325, 3.871, 11.636], [4.397, 10.054, 9.942], [5.906, 7.376, 7.882], [0.788, -0.178, 17.981], [6.267, 6.174, 15.275], [2.214, 8.794, 17.972], [9.568, 6.771, 23.5], [4.393, 4.96, 18.328], [2.564, 8.025, 21.915], [4.281, 8.845, 20.105], [2.567, 0.051, 22.11], [4.316, 9.438, 22.399], [6.066, 8.025, 21.917], [9.458, 2.649, 19.785], [0.82, 5.621, 23.923], [4.316, 2.814, 23.87], [9.567, 5.299, 22.113], [0.817, 8.061, 23.872], [6.065, 2.775, 21.914], [7.813, 2.813, 23.869], [7.816, 8.064, 23.875], [4.318, 0.374, 23.924], [2.12, 7.808, 14.33], [9.184, 8.242, 15.697], [0.61, 0.108, 16.068], [4.317, 4.186, 22.399], [0.817, 9.436, 22.401], [4.369, 3.914, 20.2], [5.118, 8.3, 11.6], [0.817, 2.813, 23.868], [7.816, 0.374, 23.928], [2.567, 2.776, 21.914], [7.85, 9.215, 20.35], [0.803, 3.898, 20.255], [4.317, 5.624, 23.926], [6.045, 4.312, 14.393], [9.566, 8.026, 21.917], [6.069, 0.05, 22.109], [9.486, 6.409, 15.939], [0.833, 9.279, 20.202], [6.066, 5.3, 22.11], [7.935, 6.766, 20.043], [7.816, 9.436, 22.403], [8.016, 6.311, 14.278], [2.568, 6.771, 23.497], [6.162, 2.535, 19.762], [7.279, 9.275, 13.088], [4.174, 4.582, 13.446], [9.566, 0.049, 22.114], [6.251, 9.016, 18.108], [6.067, 1.521, 23.497], [0.969, 6.008, 16.651], [9.566, 1.522, 23.499], [6.066, 6.771, 23.499], [7.815, 5.625, 23.923], [7.755, 3.996, 20.291], [2.381, 7.934, 19.835], [10.895, 1.418, 19.196], [0.817, 0.374, 23.924], [2.568, 1.523, 23.497], [0.716, 6.72, 19.953], [3.724, 9.347, 15.743], [0.788, 5.261, 18.564], [7.815, 4.187, 22.399], [4.641, 1.269, 19.532], [0.818, 4.187, 22.398], [6.081, 3.716, 18.102], [9.475, 6.573, 18.13], [5.809, 6.244, 18.954], [9.513, 8.058, 19.714], [2.569, 5.301, 22.107], [7.784, 5.315, 18.664], [4.313, 8.065, 23.869], [9.566, 2.775, 21.915], [6.265, 8.025, 19.834], [4.91, 8.911, 13.974], [2.782, 7.227, 16.386], [1.031, 7.358, 11.956], [5.714, 0.709, 13.607], [9.546, 4.052, 18.333], [3.93, 2.94, 14.571], [5.8, 2.318, 15.246], [2.944, 6.396, 18.674], [2.603, 0.918, 17.979], [10.51, 6.327, 14.098], [4.382, 10.2, 17.861], [4.815, 6.614, 13.865], [2.506, 3.938, 18.16], [9.487, 9.398, 18.17], [5.808, 0.862, 16.775], [7.846, 1.58, 19.366], [8.959, 7.664, 12.928], [10.182, 9.323, 13.276], [4.496, 5.768, 16.463], [7.652, 5.586, 16.666], [1.343, 10.126, 14.116], [2.555, 2.387, 19.622], [7.808, 9.674, 16.579]]}, "notes_on_the_results": {"known_limit": "Where our DFT code holds a lanthanide's 4f shell in the core, it uses pslibrary's PAW files with an added f projector. That projector was set by agreement with VASP, so a repeat in VASP isn't wholly independent. "}, "run_times": ["melt and quench of 2 cells with the learned potential PET-MAD, 64 runs (167 atoms): 2,269 to 6,037 s each on 4 vCPUs (AMD EPYC, Intel Xeon).", "r²SCAN relaxation in our DFT code, 127 runs (167 atoms): 453 to 4,989 s each on 16 vCPUs (AMD EPYC, Intel Xeon).", "HSE06 single point in our DFT code, 4 runs (167 atoms): 740 to 1,771 s each on 16 vCPUs (Intel Xeon).", "r²SCAN relaxation in our DFT code, with no result as it passed its time limit: 21,604 s on 16 vCPUs (Intel Xeon)."]}